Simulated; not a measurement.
{"formula": "Na2Rh2SnO6", "space_group": "C2/m", "property": "refractive index and optical absorption", "method": {"name": "r²SCAN by independent particles, moved to HSE06's gap, without excitons, local fields, phonons or spin–orbit coupling", "program": "dft", "known_error": "In our tests on 54 crystals with direct gaps over 1.2 eV, it missed the refractive index measured below the gap by 3% on average, while Abbe numbers were about a quarter too high, and absorption near the edge was often only half the measured."}, "notes": ["If this gap lies between the filled and the empty d levels of Rh, excitations within that shell can absorb light far below it.", "The onsets share the error of HSE06's gap. In our tests on 13 compounds of Ru, Rh or Os without moments, to which it gave under 2.3 eV, HSE06's gap was always wider than the measured one, by 0.35 eV on average.", "Coordinates of k are in the reciprocal axes of the conventional cell.", "The remaining notes are on the crystal's structure and ground state.", "In our tests on compounds of Rh, Ir, Pd, Pt or Au with oxygen or a halogen, the gap in r²SCAN was typically 30 to 50% narrower than HSE06's, which may itself be too wide."], "structure": {"cell": {"a": 5.345, "b": 9.353, "c": 5.719, "beta": 109.93}, "sites": [["Na", "4g", 0, 0.1734, 0], ["Rh", "4h", 0, 0.334, 0.5], ["Sn", "2c", 0, 0, 0.5], ["O", "4i", 0.2606, 0, 0.303], ["O", "8j", 0.2357, 0.171, 0.6943]], "relaxed_in": "r²SCAN", "starting_structure": "a calculated one from the Alexandria database"}, "values": {"refractive_index_at_long_wavelengths": 2.1, "electronic_permittivity": 4.39, "refractive_index_at_589_nm": 2.16, "refractive_index_at_589_nm_by_polarisation": {"perpendicular to the ab plane": 1.95, "along b": 2.26, "along a": 2.27}, "birefringence_at_long_wavelengths": 0.284, "birefringence_at_589_nm": 0.323, "abbe_number": 22, "onset_of_direct_absorption_at_1_per_μm_eV": 3.85, "onset_above_band_gap_eV": 0.16, "onset_of_direct_absorption_at_10_per_μm_eV": 4.38, "direct_absorption_at_589_nm_per_μm": 0, "efficiency_of_an_ideal_solar_cell_0.5_μm_thick_by_direct_absorption_percent": 0.2}, "ground_state": {"method": "r²SCAN", "program": "dft", "energy_above_hull_meV_per_atom": 12, "magnetic_order": "none"}, "notes_on_the_results": {"notes": ["Every transition is moved up by 1.60 eV, which makes the least direct gap 3.77 eV, as in HSE06. The band gap in HSE06 is 3.68 eV, and without phonons nothing is absorbed between the two.", "The transition across r²SCAN's least direct gap, at a point near k = (0.21, 1, 0.31), is forbidden or nearly so: its Kane energy 2|p|²/m is under 0.01 eV. The first transition at that point whose mean Kane energy is 1 eV or more lies 2.36 eV higher.", "The polarisations' onsets lie close together: their spread, from where one reaches 1 per μm to where all do, is 0.05 eV.", "Up to 11 eV, the mean ε₂, smoothed by 0.1 eV, has peaks of 4.1 at 4.8 eV, 5.8 at 6.3 eV and 8.5 at 7.3 eV."]}, "run_times": {"this_property": ["HSE06 single point with band energies (11 atoms, 80 k-points, bands at 8 k-points): 13 s on 16 vCPUs (Intel Xeon).", "r²SCAN single point with independent-particle optics (11 atoms, 120 k-points, 60-point k-mesh for the optics, 92 bands, k·p interpolation between the k-points): 89 s on 4 vCPUs (Intel Xeon).", "r²SCAN single point with independent-particle optics (11 atoms, 120 k-points, 1 k-point for the optics, 26 empty bands): 24 s on 4 vCPUs (Intel Xeon).", "Together these used 11 vCPU-minutes."]}}